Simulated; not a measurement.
{"formula": "Sr2LaMg2In2", "space_group": "R-3m", "property": "Bader charges", "method": {"name": "r²SCAN, with Bader's analysis of the density", "program": "our DFT code", "known_error": "In our tests on over 100 crystals, our DFT code's and VASP's mean charges of an element differed by 0.01 e in the median, and by about 0.3 e at most, in perchlorates, where our DFT code's match a calculation with all the electrons."}, "notes": ["A Bader charge is not an oxidation state: in a salt it's usually smaller, and in an alloy it also counts how the atoms share the space.", "Our own script averages the atoms' charges, and gives any maximum of the density on a bond between two like atoms of a non-metal or metalloid to those atoms.", "Electrons between the atoms, as in an electride, count as an atom's unless the density has a maximum there.", "The remaining notes are on the crystal's structure and ground state.", "r²SCAN can give a metal moments that are too large, or that the real one lacks, and can choose the wrong order."], "caution": "The crystal's structure or ground state is in some doubt; see the notes after the results.", "values": {"mean_charges_e": {"Sr": 1.04, "La": 1.11, "Mg": 1.17, "In": -2.77}, "mean_basin_volumes_Å3": {"Sr": 36.6, "La": 26.8, "Mg": 11.8, "In": 61.7}}, "structure": {"cell": {"a": 5.049, "c": 33.555}, "sites": [["Sr", "6c", 0, 0, 0.1178], ["La", "3a", 0, 0, 0], ["Mg", "6c", 0, 0, 0.3831], ["In", "6c", 0, 0, 0.2776]], "relaxed_in": "r²SCAN", "starting_structure": "a calculated one from the Alexandria database"}, "ground_state": {"method": "r²SCAN", "program": "our DFT code", "energy_above_hull_meV_per_atom": 49, "magnetic_order": "ferromagnetic", "kind_of_order_is_decided_in_this_method": false}, "notes_on_the_results": {"notes": ["The remaining notes are on the crystal's structure and ground state.", "The magnetic order is undecided, since no order with opposed spins was tried."]}, "run_times": {"this_property": ["Our DFT code, r²SCAN single point with Bader charges, 2 runs (7 atoms, 432 k-points, spin-polarised): 28 s each on 16 vCPUs (AMD EPYC)."]}}